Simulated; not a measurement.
{"formula": "Sr5Bi2O2", "space_group": "P4/mmm", "property": "band gap", "method": {"name": "HSE06, without phonons or spin–orbit coupling, but for the values that name the coupling", "program": "dft", "known_error": "In our tests on 56 compounds of Tl, Pb or Bi, HSE06 without spin–orbit coupling missed the measured gap by 0.5 eV on average, and was usually too wide."}, "notes": ["The change that spin–orbit coupling makes to the gap is from HSE06 made self-consistent with it.", "The gap with the coupling is the one to compare with measurement.", "In our tests on 16 gaps under 4 eV, HSE06 with the coupling was 0.2 eV narrower than measured on average, and it can be 1 eV narrower in an ionic crystal.", "The remaining notes are on the crystal's structure and ground state.", "The ground state's two gaps alone don't show whether spin–orbit coupling has inverted the bands."], "values": {"band_gap_eV": 1.19, "gap_type": "direct", "valence_top_at": "Γ", "conduction_bottom_at": "Γ", "least_direct_gap_eV": 1.19, "band_gap_with_spin_orbit_eV": 0.63, "least_direct_gap_with_spin_orbit_eV": 0.63}, "structure": {"cell": {"a": 5.063, "c": 10.015}, "sites": [["Sr", "1a", 0, 0, 0], ["Sr", "4i", 0, 0.5, 0.2794], ["Bi", "1c", 0.5, 0.5, 0], ["Bi", "1d", 0.5, 0.5, 0.5], ["O", "2g", 0, 0, 0.2404]], "relaxed_in": "r²SCAN+rVV10", "starting_structure": "a calculated one from the Alexandria database"}, "ground_state": {"method": "r²SCAN+rVV10", "program": "dft", "energy_above_hull_meV_per_atom": 61, "band_gap_eV": 0.96, "band_gap_with_spin_orbit_eV": 0.45, "magnetic_order": "none"}, "run_times": {"this_property": ["HSE06 single point, 3 runs (9 atoms): from 7 s (32 k-points) to 14 s (64 k-points) on 16 vCPUs (AMD EPYC), summing to 30 s.", "HSE06+SOC single point (9 atoms, 75 k-points): 94 s on 16 vCPUs (AMD EPYC).", "Together these used 33 vCPU-minutes."]}}